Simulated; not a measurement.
{"fragment": "CHCHC", "formula": "C3H2", "face": "Al₃Sc(111)", "about": "Part of a network of reactions for the thermal atomic layer deposition of Al3Sc on itself. The slab was cut from the crystal at rev-vdW-DF2's lattice (a = 4.094 Å), and is 7.3 Å thick, with its lowest 50% of atoms held and Al and Sc outermost. In rev-vdW-DF2 it had the lowest surface energy of 9 endings of 5 low-index faces that aren't polar, each in its smallest cell, at chemical potentials midway between those of the film's equilibria with its two neighbouring solids. In rev-vdW-DF2's tests of this slab with Cl, CO and an adatom, a finer k-mesh than the energies' moved an energy of adsorption by up to 0.03 eV (2.3%), a wider cell (where the site was the same) by 0.04 eV (2.8%), and more held layers by 0.11 eV (7.6%), where the percentages are of those energies' mean size.", "method": "Plane-wave PAW DFT. rev-vdW-DF2 made the structures and vibrations, from starts that learned potentials proposed, and r²SCAN+rVV10, optB88-vdW and RPBE are single points on those structures. optB88-vdW is close kin to rev-vdW-DF2, so their agreement shows little, and RPBE has no dispersion, so it binds large fragments too weakly. A star marks what is adsorbed. Each fragment is alone in its cell on a clean face, where a film that grows is crowded and rough. Energies are electronic, with no zero-point energy unless they say so. The slab is Al48Sc16, with its lowest 32 atoms held, in a cell of 1.16 nm² by 22.5 Å, with a dipole correction. Its k-mesh is 2×2 shifted for structures and 3×3 shifted for energies, which are extrapolated from a Gaussian smearing of 0.2 eV. Each energy had a search for lower electronic states. rev-vdW-DF2's also tested for a magnet, and the other methods have spin only where it found one. Free molecules and solids were relaxed in rev-vdW-DF2 too, in cells and meshes of their own, and each method has one cutoff for them and the slab. Atoms count as bonded within 1.22 times the sum of their covalent radii plus 0.1 Å, and hollows of different stacking aren't told apart. Wavenumbers are with the slab held still, so by the reduced mass the stretch of a bond to one of its atoms is too low, by up to about half where that atom is much the lighter.", "search": "The learned potential PET-MAD relaxed 112 starts, which were made by docking it at random sites. It then tried 64 changes to the lowest. Another learned potential relaxed 144 more starts. DFT relaxed 5 of the proposed structures.", "known_errors": ["Against 9 binding energies of H, O and small molecules on Ru, Rh and Ir, derived from measurements, the mean absolute error was 0.33 eV (29% of the mean size) in rev-vdW-DF2, 0.49 (43%) in r²SCAN+rVV10, 0.33 (29%) in optB88-vdW and 0.29 (25%) in RPBE. In rev-vdW-DF2, all of them were too strong. RPBE's error is mostly that of NH₃ and two alkanes, which it binds too weakly or not at all. In rev-vdW-DF2, 7 differences between them of over 0.2 eV (0.61 on average) were 25% off, and 100% had the right sign. So rev-vdW-DF2 missed our pass mark (0.2 eV and 25%, with differences under 50% off and 85% right in sign). Trends between faces are barely tested. No measured case had a halogen, a precursor or a large ligand, or was on Mo or a compound.", "A random 75 early fragments were searched again, about three times as hard and from another seed. In rev-vdW-DF2 that found a state over 0.1 eV lower (3% of a mean formation energy) in 6 of them, by at most 0.8 eV. The larger ones among them had had about 50 to 65 starts on PET-MAD, where later ones have 112."], "first_starts_that_became_something_else_on_PET-MAD": {"cyclo[CCHCH]*": 6}, "formation_energy_eV": {"reaction": "3 CH4(g) → CHCHC* + 5 H2(g)", "rev-vdW-DF2": 3.59, "r²SCAN+rVV10": 4.05, "optB88-vdW": 3.47, "RPBE": 4.57, "range": "1.10 eV, 28% of their mean size (0.58 eV without RPBE)", "signs": "agree"}, "in_rev-vdW-DF2": {"bonded": "C to 2 Al and 1 Sc; C to 1 Sc; C to 1 Al and 1 Sc", "bonds_to_the_slab_Å": {"C1–Al(s)": [1.98, 2.0], "C1–Sc(s)": [2.25], "C2–Sc(s)": [2.39], "C4–Al(s)": [2.02], "C4–Sc(s)": [2.41]}, "own_bonds_Å": {"C1–C2": 1.42, "C2–H3": 1.1, "C2–C4": 1.41, "C4–H5": 1.1}, "bader_charge_e": -2.6, "bader_charges_e": {"C1": -1.61, "C2": -0.09, "H3": 0.03, "C4": -0.93, "H5": 0.01}, "work_function_eV": {"clean": 4.43, "with_it": 4.4}, "d_band_centre_of_the_bonded_atoms_when_clean_eV": 1.95, "largest_move_of_a_slab_atom_Å": 0.35, "wavenumbers_cm-1": "198 289 345 390 426 455 658 728 899 1039 1175 1215 1323 2944 2974", "poses_and_their_eV_above_it_on_the_structures_mesh": [["C to 2 Al and 1 Sc; C to 1 Sc; C to 1 Al and 1 Sc", 0.0], ["C to 2 Al and 1 Sc (×2); C to 1 Al", 0.11], ["C to 2 Al and 1 Sc; C to 1 Sc; C to 1 Al and 1 Sc", 0.16], ["C to 3 Al and 1 Sc; C to 2 Al; C to 2 Al and 1 Sc", 0.37]], "structure_Å": "C1 0.00 0.00 1.18; C2 0.71 -0.91 2.00; H3 1.20 -0.54 2.91; C4 0.99 -2.23 1.60; H5 1.56 -2.85 2.31; Sc(s) 1.60 -0.76 -0.21; Al(s) -1.41 -0.70 -0.05; Al(s) 0.10 1.79 0.33; Al(s) 0.10 -3.29 0.12"}, "run_times": ["a search for a fragment's poses with the learned potential PET-MAD (69 atoms): 512 s on 16 vCPUs (AMD EPYC).", "relaxations with a learned potential, and not DFT (69 atoms): 15 s on one shared H100.", "rev-vdW-DF2 relaxation of a slab, 6 runs (64 to 69 atoms): 17 to 65 s each on 16 vCPUs (AMD EPYC).", "rev-vdW-DF2 single point on a slab, with a search for lower electronic states, 3 runs (64 to 69 atoms): 12 to 128 s each on 16 vCPUs (AMD EPYC).", "r²SCAN+rVV10 single point on a slab, with a search for lower electronic states, 2 runs (64 to 69 atoms): 69 to 100 s each on 16 vCPUs (AMD EPYC, Intel Xeon).", "optB88-vdW single point on a slab, with a search for lower electronic states, 2 runs (64 to 69 atoms): 27 to 29 s each on 16 vCPUs (AMD EPYC).", "RPBE single point on a slab, with a search for lower electronic states, 2 runs (64 to 69 atoms): 25 to 27 s each on 16 vCPUs (AMD EPYC).", "rev-vdW-DF2 force constants of an adsorbate by finite differences in the DFT code (69 atoms): 400 s on 16 vCPUs (AMD EPYC)."]}